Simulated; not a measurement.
{"material": "amorphous La₂O₃", "defect": "F in place of O", "method": "These results are calculated by density functional theory, in the hybrid HSE06 unless a key names another functional. The film is modelled by 6 periodic cells, with no surface, which were chosen from 9 for a low energy and a wide gap. First the learned potential PET-MAD-S 1.6 quenched them from the melt at about 400 K/ps, with springs to keep hot anions from pairing. r²SCAN then aged each by keeping whichever of over 100 local disturbances lowered it, and r²SCAN+rVV10 relaxed it to zero stress. Plain r²SCAN then relaxed its atoms once more. Each site is a random O atom of a cell. The film only relaxes about the defect, and isn't melted or annealed with it, so an impurity that was there during growth may be bonded otherwise. Our plane-wave PAW DFT code relaxed each charge at fixed volume and spin, first in r²SCAN (500 eV) from distorted starts and from the neighbouring charges' structures, and then in HSE06 (450 eV) from the best of those, at Γ. Spin–orbit coupling and zero-point motion are left out. Charged cells have Kumagai and Oba's correction, and vertical levels that of Gake et al., both in our own code, with the film's dielectric constants from perturbation theory in r²SCAN, at Γ in one to three of its cells.", "known_error": "In our tests, mostly on vacancies, H and main-group guests in oxides and nitrides, a site's thermodynamic level in HSE06 moved by 0.05 eV in VASP at the same structures (root mean square), by 0.2 in a cell four times as large, and by 0.2 with 60% more starts, which moved a mean of six sites by 0.1. Most hardly moved, and a few by 1 eV or more. Those starts moved HSE06's vertical levels by 0.4 eV, and formation energies in both HSE06 and r²SCAN by 0.2, apart from two sites in Si₃N₄. Where we compared them, HSE06's gaps of such cells lay from about 1.5 eV under measured ones (SiO₂ and AlN) to about 1 over (Nb₂O₅), so whether a level near an edge is in a real film's gap isn't settled.", "check_against_measurements": "In HSE06, eleven vertical levels in amorphous oxides were 0.9 eV from measured absorption, photoemission and detrapping energies (root mean square), which misses our bar of 0.6, though an absorption also has the attraction that these leave out. The error in a change was 1.2 eV, against 2.1 for predicting none. HSE06's thermodynamic levels in two silicate glasses failed against redox potentials in melts: under 80% of pairs were in order, and changes were worse than predicting none. A melt compensates each charge and these cells don't, and the errors follow the defect's charge, by about 1 eV for each unit.", "definitions": "A level is the Fermi level at which two relaxed charges are equal in energy, whatever barrier lies between them. A vertical level keeps the atoms of its first charge, and has no attraction between electron and hole. Each method's edges are its own highest filled and lowest empty levels of the same cell with nothing added. They can be tail states, and they and the film's own traps can lie on the miscoordinated atoms that a fast quench leaves. U is the level at which a charge gains an electron less that at which it loses one. It is given only at sites where every carrier is on or beside the defect, so its mean needn't be the difference of the mean levels. A carrier counts as spread if under about half of it lies in a sphere of 15 atoms' volume. So small a cell can't hold a shallow, hydrogen-like state. A state with no unpaired electron is spin-restricted. Each method has its own state of each charge, which is the lowest that it found, except that one with a spread carrier has to be 0.7 eV lower to count, and one with a carrier trapped elsewhere 0.5 eV. Charges that weren't tried can be lower, as the film itself can trap further carriers. A bond is any contact within 0.45 Å of the covalent radii's sum that no third atom bridges at over 80°. Formation energies have the Fermi level at the method's own valence edge, and exchange atoms with F₂ molecules and O₂ molecules. They leave out what the glass itself gained, where undoing the defect shows a gain.", "charges_tried": ["+1", "0", "−1"], "sites": 6, "levels": [{"charges": "+1/0", "above_valence_edge_in_hse06_ev": {"mean": 3.94, "standard_deviation": 0.17, "sites": 6}, "below_conduction_edge_in_hse06_ev": {"mean": 0.82, "standard_deviation": 0.15, "sites": 6}, "above_valence_edge_by_site_in_hse06_ev": [4.11, 3.98, 3.86, 4.06, 3.63, 4.01], "above_valence_edge_in_r2scan_ev": {"mean": 3.23, "standard_deviation": 0.15, "sites": 6}, "notes_on_hse06": ["At all 6 sites a carrier lies mainly on the film's atoms beyond the defect's first neighbours at charge 0, in a trap that the film has anyway or that the defect made."]}, {"charges": "0/−1", "above_valence_edge_in_hse06_ev": {"mean": 4.26, "standard_deviation": 0.19, "sites": 6}, "below_conduction_edge_in_hse06_ev": {"mean": 0.49, "standard_deviation": 0.1, "sites": 6}, "above_valence_edge_by_site_in_hse06_ev": [4.47, 4.4, 4.21, 4.38, 4.18, 3.95], "above_valence_edge_in_r2scan_ev": {"mean": 3.44, "standard_deviation": 0.15, "sites": 6}, "notes_on_hse06": ["At all 6 sites a carrier lies mainly on the film's atoms beyond the defect's first neighbours at charge 0 and −1, in a trap that the film has anyway or that the defect made."]}, {"charges": "+1/−1", "above_valence_edge_in_hse06_ev": {"mean": 4.1, "standard_deviation": 0.15, "sites": 6}, "below_conduction_edge_in_hse06_ev": {"mean": 0.65, "standard_deviation": 0.07, "sites": 6}, "above_valence_edge_by_site_in_hse06_ev": [4.29, 4.19, 4.04, 4.22, 3.91, 3.98], "above_valence_edge_in_r2scan_ev": {"mean": 3.34, "standard_deviation": 0.14, "sites": 6}, "notes_on_hse06": ["At all 6 sites a carrier lies mainly on the film's atoms beyond the defect's first neighbours at charge −1, in a trap that the film has anyway or that the defect made."]}], "states_in_hse06": [{"charge": "+1", "sites_where_it_is_the_lowest_of_the_charges_tried_somewhere_in_the_gap": 6, "sites_by_unpaired_electrons": {"0": 6}, "bonds_of_the_added_F": {"La": {"mean_number": 4.0, "mean_length_angstrom": 2.61}}, "formation_energy_in_hse06_ev": {"mean": -3.92, "standard_deviation": 0.31, "sites": 6}, "formation_energy_in_r2scan_ev": {"mean": -3.15, "standard_deviation": 0.24, "sites": 6}}, {"charge": "0", "sites_by_where_its_carriers_lie": {"some trapped elsewhere in the film": 6}, "sites_where_it_is_the_lowest_of_the_charges_tried_somewhere_in_the_gap": 5, "sites_by_unpaired_electrons": {"1": 6}, "sites_by_element_with_most_spin": {"La": 6}, "spin_on_the_added_F_where_the_state_has_unpaired_electrons": {"mean": 0.04, "standard_deviation": 0.03, "sites": 6}, "bonds_of_the_added_F": {"La": {"mean_number": 4.0, "mean_length_angstrom": 2.6}}, "formation_energy_in_hse06_ev": {"mean": 0.02, "standard_deviation": 0.31, "sites": 6}, "formation_energy_in_r2scan_ev": {"mean": 0.08, "standard_deviation": 0.32, "sites": 6}}, {"charge": "−1", "sites_by_where_its_carriers_lie": {"some trapped elsewhere in the film": 6}, "sites_where_it_is_the_lowest_of_the_charges_tried_somewhere_in_the_gap": 6, "sites_by_unpaired_electrons": {"2": 4, "0": 2}, "sites_by_element_with_most_spin": {"La": 4}, "spin_on_the_added_F_where_the_state_has_unpaired_electrons": {"mean": 0.04, "standard_deviation": 0.04, "sites": 4}, "bonds_of_the_added_F": {"La": {"mean_number": 4.2, "mean_length_angstrom": 2.62}}, "formation_energy_in_hse06_ev": {"mean": 4.28, "standard_deviation": 0.5, "sites": 6}, "formation_energy_in_r2scan_ev": {"mean": 3.52, "standard_deviation": 0.45, "sites": 6}}], "film": {"cells": 6, "atoms_in_a_cell": {"La": 42, "O": 63}, "atoms_of_all_its_cells_by_number_of_bonds_in_r2scan": {"La": {"5": 21, "6": 139, "7": 86, "8": 6}, "O": {"3": 15, "4": 277, "5": 82, "6": 4}}, "density_in_r2scan_rvv10_g_per_cm3": 6.2, "static_dielectric_constant_in_r2scan": 27.33, "electronic_dielectric_constant_in_r2scan": 4.31, "gap_in_hse06_ev": 4.76, "gap_in_r2scan_ev": 3.74, "cells_found_to_trap_one_hole_stably_with_nothing_added_in_hse06": "6 of 6", "level_of_that_hole_above_valence_edge_in_hse06_ev": {"mean": 0.87, "standard_deviation": 0.08, "sites": 6}, "cells_found_to_trap_one_electron_stably_with_nothing_added_in_hse06": "6 of 6", "level_of_that_electron_above_valence_edge_in_hse06_ev": {"mean": 4.09, "standard_deviation": 0.18, "sites": 6}}, "run_times": ["a batch of r²SCAN relaxations in our DFT code, 106 runs (105 atoms): 15 to 1,044 s each on 16 vCPUs (AMD EPYC, Intel Xeon).", "a batch of HSE06 relaxations in our DFT code, 43 runs (2 to 105 atoms): 12 to 980 s each on 16 vCPUs (AMD EPYC)."]}